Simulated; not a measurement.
{"formula": "BaBi2O4", "space_group": "C2/m", "property": "lattice thermal conductivity", "of": {"temperature_K": 300}, "method": {"name": "the phonons' Boltzmann equation with three-phonon, four-phonon and isotope scattering, and wave-like tunnelling between branches, on forces from r²SCAN+rVV10", "program": "The DFT code, phono3py 4.13 and FourPhonon 1.3, with our own scripts for the force constants", "known_error": "In our test of r²SCAN+rVV10 near 300 K on 14 crystals of layers or chains, and none of molecules, it was typically a factor of 1.4 from the measured value, and mostly too high."}, "notes": ["The crystal is taken as perfectly ordered, and any mixing of its elements on one kind of site, as in a solid solution, would usually lower the conductivity, and greatly if their masses differ widely.", "The conductivity is a mean over directions, for the perfect lattice as it is at 0 K, whether or not that survives to this temperature.", "The force constants were fitted to the forces in 100 randomly displaced supercells, with Born charges found by perturbation theory with r²SCAN.", "Across weak bonds the value is the least sure: in three layered crystals, other random supercells moved it by 11 to 24%, and the ratio of the best direction to the worst by up to 37%.", "The strongest bonds set the cubic forces' share, which says little of a loosely held atom.", "The carriers' medians are weighted by the heat that each mode carries, and that of the free path needn't be the product of the other two. These medians follow whichever modes still carry the heat, so more scattering can raise them.", "The carriers' speed along a direction is only its part that way, and the figures that name no direction are of the mean.", "Branches are counted from the lowest at each wavevector.", "The phonons' mesh has 594 wavevectors, and a listed mode's share of the heat is that of all its equivalent wavevectors together. The modes nearest Γ also stand for the longer waves that the mesh misses, so their shares, and those of the lowest frequencies, depend on the mesh.", "Tunnelling between branches is in the conductivity, and is left out of the shares of the heat and of the medians.", "The grains' walls are taken to scatter every phonon. The values by axis within one grain have the bulk crystal's tunnelling.", "An element's sites are numbered in the order in which the structure lists them.", "Wavevectors q are in the reciprocal axes of the conventional cell.", "The vibrations are calculated without spin–orbit coupling, which can shift them with such heavy atoms.", "The remaining notes are on the crystal's structure and ground state.", "Without spin–orbit coupling, a wide gap in r²SCAN+rVV10 of an oxide of Bi is typically within about 10% of the measured edge of absorption.", "With spin–orbit coupling a gap in r²SCAN+rVV10 is usually too narrow, so it needn't be nearer the real one than the gap without."], "caution": "The crystal's structure or ground state is in some doubt; see the notes after the results.", "structure": {"cell": {"a": 19.614, "b": 4.425, "c": 6.076, "beta": 91.65}, "sites": [["Ba", "4i", 0.232, 0, 0.2672], ["Bi", "4i", 0.0993, 0, 0.8142], ["Bi", "4i", 0.4296, 0, 0.736], ["O", "4i", 0.0843, 0, 0.165], ["O", "4i", 0.2022, 0, 0.8403], ["O", "4i", 0.3367, 0, 0.5785], ["O", "4i", 0.4033, 0, 0.0739]], "relaxed_in": "r²SCAN+rVV10", "starting_structure": "a calculated one, made by putting other elements into a structure from the Materials Project or the Crystallography Open Database and relaxing it with the learned potential PET-OMat"}, "values": {"conductivity_W_per_m_K": 2.4, "conductivity_by_axis_W_per_m_K": {"a": 0.94, "b": 5.1, "c": 1.3}, "isotopically_pure_conductivity_W_per_m_K": 2.4, "conductivity_in_100_nm_grains_W_per_m_K": 2.0, "conductivity_by_axis_within_one_100_nm_grain_W_per_m_K": {"a": 0.68, "b": 4.3, "c": 1.0}, "frequency_below_which_heat_is_carried_in_100_nm_grains_cm-1": {"50%": 54, "90%": 362}, "percent_of_heat_by_the_lowest_three_branches_in_100_nm_grains": 47, "lattice_thermal_diffusivity_mm2_per_s": 1.3, "isochoric_heat_capacity_MJ_per_m3_K": 1.88, "heat_carriers": {"median_free_path_nm": 10, "median_speed_km_per_s": 1.7, "median_lifetime_ps": 6.7, "percent_of_heat_capacity_that_carries_half_the_heat": 3.1}, "heat_carriers_along_the_best_direction": {"median_speed_km_per_s": 1.7, "median_lifetime_ps": 5.7, "percent_of_heat_capacity_that_carries_half_the_heat": 3.0}, "heat_carriers_along_the_worst_direction": {"median_speed_km_per_s": 1.1, "median_lifetime_ps": 22, "percent_of_heat_capacity_that_carries_half_the_heat": 0.21}, "frequency_below_which_heat_is_carried_cm-1": {"50%": 41, "90%": 345}, "percent_of_heat_by_frequency_cm-1": {"0 to 50": 56, "50 to 100": 18, "100 to 150": 6, "150 to 200": 1, "200 to 250": 2, "250 to 300": 4, "300 to 350": 4, "350 to 400": 3, "400 to 450": 2, "over 450": 4}, "percent_of_heat_by_branch": {"1": 19, "2": 20, "3": 16, "4": 5, "5": 3, "6": 2, "7 to 42": 35}, "modes_that_carry_the_most_heat": [{"branch": 2, "at": "q = (0, 1/11, 0)", "equivalent_wavevectors": 2, "frequency_cm-1": 13, "speed_km_per_s": 1.9, "lifetime_ps": 110, "percent_of_heat": 2.2}, {"branch": 2, "at": "q = (0, 0, 1/9)", "equivalent_wavevectors": 2, "frequency_cm-1": 10, "speed_km_per_s": 1.6, "lifetime_ps": 170, "percent_of_heat": 2.0}, {"branch": 1, "at": "q = (1/3, 1/11, 0)", "equivalent_wavevectors": 4, "frequency_cm-1": 14, "speed_km_per_s": 1.8, "lifetime_ps": 55, "percent_of_heat": 1.5}, {"branch": 3, "at": "q = (0, 0, 1/9)", "equivalent_wavevectors": 2, "frequency_cm-1": 13, "speed_km_per_s": 2.4, "lifetime_ps": 53, "percent_of_heat": 1.4}, {"branch": 1, "at": "q = (0, 1/11, 0)", "equivalent_wavevectors": 2, "frequency_cm-1": 9, "speed_km_per_s": 2.0, "lifetime_ps": 64, "percent_of_heat": 1.4}, {"branch": 3, "at": "q = (1/3, 0, 0)", "equivalent_wavevectors": 2, "frequency_cm-1": 14, "speed_km_per_s": 2.4, "lifetime_ps": 51, "percent_of_heat": 1.3}, {"branch": 3, "at": "q = (1/3, 1/11, 0)", "equivalent_wavevectors": 4, "frequency_cm-1": 27, "speed_km_per_s": 3.2, "lifetime_ps": 13, "percent_of_heat": 1.1}, {"branch": 2, "at": "q = (1/3, 0, 0)", "equivalent_wavevectors": 2, "frequency_cm-1": 9, "speed_km_per_s": 1.6, "lifetime_ps": 110, "percent_of_heat": 1.1}], "heat_capacity_weighted_anharmonic_linewidth_percent_of_frequency": 3.7, "cubic_forces_at_classical_thermal_displacements_percent_of_harmonic": 17, "four_phonon_percent_of_heat_carrying_phonons_scattering": 8, "tunnelling_percent_of_conductivity": 13}, "ground_state": {"method": "r²SCAN+rVV10", "program": "dft", "energy_above_hull_meV_per_atom": 0, "magnetic_order": "none"}, "notes_on_the_results": {"notes": ["The conductivity would be 9% higher without four-phonon scattering, and 5% lower in the relaxation-time approximation.", "Our own correction for the longest sound waves, which phono3py's mesh samples poorly, gives 8% of the conductivity.", "Tunnelling isn't calculated again for the mean values without four-phonon scattering, with one isotope of each element and in grains, but is held at 0.32 W/(m K).", "By the fitted force constants, the lowest optical mode at Γ is 38 cm⁻¹, with 87% of its kinetic energy on Bi (48% on Bi1 and 39% on Bi2); and the lowest mode of the waves that double the cell, at the zone-boundary point q = (1, 0, 0), is 13 cm⁻¹, moving the atoms mostly along b, with 65% of its kinetic energy on Bi (34% on Bi2 and 31% on Bi1), 24% on Ba and 11% on O. Under 40 cm⁻¹ the fit can be off by tens of cm⁻¹, and can hide a weak instability.", "A separate calculation of its harmonic spectrum, by frozen waves, found no imaginary mode at its own wavevectors.", "The remaining notes are on the crystal's structure and ground state.", "The crystal's relaxation moved far from the starting structure."]}, "run_times": {"this_property": ["Drawing of randomly displaced supercells: 2 s on 4 vCPUs (AMD EPYC).", "r²SCAN+rVV10 single point, 100 runs: from 7 s (56 atoms, 4 k-points) to 25 s (70 atoms, 4 k-points) on 16 vCPUs, summing to 19 min.", "r²SCAN+rVV10 single point, 4 runs (2 k-points): from 14 s (42 atoms) to 16 s (56 atoms) on 4 vCPUs (AMD EPYC), summing to 60 s.", "r²SCAN DFPT permittivity and Born charges with their ground state (14 atoms, 36 k-points, further k-points of its own for the field's response): 69 s on 4 vCPUs (Intel Xeon Platinum 8259CL).", "phono3py and FourPhonon, phonon Boltzmann transport with three-phonon scattering and randomly sampled four-phonon processes, after a fit of force constants to given forces (14 atoms, 594 three-phonon q-points): 5.6 min on 16 vCPUs (AMD EPYC).", "Together these used 6.8 vCPU-hours."]}}